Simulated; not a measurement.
{"formula": "Na3CuTi3S8", "space_group": "R-3m", "property": "orbital make-up of the electronic states", "method": {"name": "r²SCAN, with Löwdin's projections of the states", "program": "our DFT code", "known_error": "In our tests on 61 crystals, our DFT code and VASP agreed within 0.05 eV on a centre and 1 point on a share nine times in ten, but another choice of orbitals often changes a share by 10 to 60% of itself, and typically moves a centre by 0.1 eV, or by 0.3 for an early metal's d and 0.7 for a metal's p."}, "notes": ["Our DFT code projects the states on free atoms' orbitals, made orthogonal by Löwdin's method, and our own script averages over energy, so counts and shares are approximate.", "A shell's centre is the mean energy of the middle 80% of its filled states, over all its element's atoms, and its marks are the means around their 10% and 90% points. Its count includes its share of the bonds, so a formally empty shell has one too.", "Energies are from the Fermi level, and states are counted down to −12 eV, or −17 for Ti 3d and S 3p. A shell may have gaps between its marks, so its centre is a mean and needn't be a level. Weight in a distant band can pull a mark far out, and the centre too.", "Densities of states are of both spins, and are converged to about 5%, except beside narrow peaks and in dips. Those at the Fermi level are averaged over about 0.1 eV, so beside a steep edge they take in its tail.", "The rest of the states lies in shells that aren't named, such as most elements' outer s, or in no orbital, as between the atoms. Most metals' empty p shells aren't projected on, so their neighbours' counts and shares take in part of that weight."], "caution": "The crystal's structure or ground state is in some doubt; see the notes after the results.", "values": {"filled_shells": {"Cu 3d": {"electrons_per_atom": 9.5, "centre_eV": -2.64, "lower_mark_eV": -4.0, "upper_mark_eV": -1.1}, "Ti 3d": {"electrons_per_atom": 2.6, "centre_eV": -3.51, "lower_mark_eV": null, "upper_mark_eV": -0.6}, "S 3p": {"electrons_per_atom": 4.8, "centre_eV": -3.49, "lower_mark_eV": -5.1, "upper_mark_eV": -1.6}}, "states_at_the_fermi_level_per_eV_per_atom": 0.39, "mean_states_per_eV_per_atom_in_ranges_from_the_fermi_level": {"−1.5 to 0 eV": 0.24, "−0.3 to 0 eV": 0.34, "0 to 0.3 eV": 0.38, "0 to 1.5 eV": 0.77}, "shares_at_the_fermi_level_percent": {"Ti 3d": 59, "S 3p": 25, "Cu 3d": 11, "the rest": 5}, "states_at_the_fermi_level_per_eV_per_atom_of_its_element": {"Cu 3d": 0.65, "Ti 3d": 1.13, "S 3p": 0.18}}, "structure": {"cell": {"a": 7.075, "c": 19.868}, "sites": [["Na", "9d", 0.5, 0, 0.5], ["Cu", "3a", 0, 0, 0], ["Ti", "9e", 0.5, 0, 0], ["S", "6c", 0, 0, 0.2626], ["S", "18h", 0.1635, 0.8365, 0.5987]], "relaxed_in": "r²SCAN", "starting_structure": "a calculated one from the Alexandria database"}, "ground_state": {"method": "r²SCAN", "program": "our DFT code", "energy_above_hull_meV_per_atom": 69, "magnetic_order": "ferrimagnetic", "kind_of_order_is_decided_in_this_method": false}, "notes_on_the_results": {"notes": ["Part of Ti 3d lies far down, among the s bands, which pull its lower mark down to −8.1 eV, so that isn't given as a value.", "Within 1.5 eV of the Fermi level the density of states, per eV and atom and averaged over about 0.1 eV, is highest (1.23) at +1.05 eV. Within 1.5 eV of the Fermi level it is lowest (0.12) at −1.10 eV.", "The remaining notes are on the crystal's structure and ground state.", "DFT often gives a metal weak moments that the real one lacks, so this one's may not be real."]}, "run_times": {"this_property": ["Our DFT code, r²SCAN single point with density of states (15 atoms, 6×6×6 k-mesh, 11×11×11 k-mesh for the density of states, spin-polarised): 58 s on 16 vCPUs (Intel Xeon)."]}}